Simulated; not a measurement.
{"formula": "C6H13NO4", "space_group": "P2/c", "property": "band gap under pressure", "method": {"name": "r²SCAN+rVV10, from cells of slightly less and more volume with the shape and atoms relaxed, at 0 K", "program": "dft", "known_error": "In our tests of r²SCAN on nine mostly stiff crystals without moments, the gap's dE/d ln V was on average 1.0 eV from the measured one and its dE/dP 7 meV per GPa, though a soft crystal's error per GPa can be many times that."}, "notes": ["Its molecules, chains or layers are only weakly bound to one another, so the modulus, and any slope per GPa, is rough.", "The remaining notes are on the crystal's structure and ground state.", "The gap in r²SCAN+rVV10 is typically 20 to 30% too narrow, by our tests."], "caution": "Some of these results are doubtful; see the notes after them.", "values": {"gap_slope_with_pressure_meV_per_GPa": -48.6, "gap_slope_with_log_volume_eV": 0.54, "least_direct_gap_slope_with_log_volume_eV": 0.56, "hydrostatic_bulk_modulus_GPa": 11.0}, "structure": {"cell": {"a": 6.652, "b": 5.51, "c": 13.325, "beta": 117.97}, "sites": [["C", "4g", 0.0437, 0.3735, 0.0265], ["C", "4g", 0.3398, 0.2517, 0.8842], ["C", "4g", 0.3972, 0.0995, 0.8069], ["H", "2a", 0, 0, 0], ["H", "4g", 0.2211, 0.398, 0.838], ["H", "4g", 0.2605, 0.137, 0.9225], ["H", "4g", 0.2481, 0.0124, 0.7393], ["H", "4g", 0.3765, 0.3635, 0.6908], ["H", "4g", 0.4934, 0.3311, 0.9524], ["H", "4g", 0.4791, -0.0414, 0.6463], ["O", "4g", 0.0813, 0.1977, 0.5336], ["O", "4g", 0.2187, 0.3565, 0.1178], ["N", "2f", 0.5, 0.7494, 0.25]], "relaxed_in": "r²SCAN+rVV10", "starting_structure": "a measured one from the Crystallography Open Database"}, "ground_state": {"method": "r²SCAN+rVV10", "program": "dft", "energy_above_hull_meV_per_atom": 110, "band_gap_eV": 3.62, "magnetic_order": "none"}, "notes_on_the_results": {"notes": ["With 2% less and more volume (steps of 0.02 in ln V), and the shape and atoms relaxed, the pressure changes by +0.24 and −0.20 GPa, which is a bulk modulus of 11.0 GPa. Each 1% of volume changes a by 0.51%, b by 0.08% and c by 0.58%, and the angles too.", "The r²SCAN+rVV10 gap changes by −10 meV when squeezed and by +12 meV when stretched, so dE/d ln V is 0.54 eV and dE/dP is −48.6 meV per GPa.", "The least direct gap changes by −10 meV when squeezed and by +12 meV when stretched, so its dE/d ln V is 0.56 eV and its dE/dP is −50.5 meV per GPa.", "A slope of under 1 eV in the volume is within the method's error, so even its sign is unsure.", "The remaining notes are on the crystal's structure and ground state.", "Its volume ends 8% smaller than in the measured structure from which it began. The calculation leaves out thermal and zero-point expansion.", "Learned potentials relaxed some other structures of this formula and put them higher, and DFT didn't calculate them, so one may still be lower."]}, "run_times": {"this_property": ["r²SCAN+rVV10 relaxation in a fixed cell, 9 runs (48 atoms, 100 k-points): from 13 s (1 step) to 86 s (7 steps) on 16 vCPUs, summing to 5.9 min.", "r²SCAN+rVV10 single point with band energies, 3 runs (48 atoms, 24 k-points, bands at 34 k-points): 11 to 12 s each on 16 vCPUs (Intel Xeon), summing to 35 s.", "Together these used 1.7 vCPU-hours."]}}